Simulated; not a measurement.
{"series": "The resistance of the (109)[010] symmetric tilt boundary in C11b conductors", "what_changes": "the conductor, and with it any crystal structure and the boundary's lowest form, such as which element lies on its plane", "about": "These values are gathered from the members' own records, and the series may have further members that aren't given here. A pair of members is compared in the methods that have both. The methods disagree on it if two put it in opposite orders, each by more than any stated margin, and it's otherwise too close to tell if one is within that margin. Signs are counted likewise. A percentage is null where the mean size is within the margin. Agreement between methods doesn't show that they're right.", "quantities": [{"quantity": "the specific resistance at 300 K, in fΩ m²", "methods_and_checks": [{"for": ["MoSi2 (C11b)"], "about": "Landauer transmission from plane-wave DFT, in r²SCAN, PBEsol and LAK (the meta-GGA of Lebeda, Aschebrock and Kümmel), across one flat, ordered boundary that r²SCAN relaxed from potentials' proposals. The resistance leaves out the perfect crystals' ballistic one. We found no usable measurement of the resistance of a boundary or fault in such a compound. On elemental metals' clean boundaries this method missed its lab check, as in earlier studies, since real polycrystals resisted up to several times as much."}, {"for": ["WSi2 (C11b)"], "about": "Landauer transmission from plane-wave DFT, in r²SCAN, PBEsol, LAK (the meta-GGA of Lebeda, Aschebrock and Kümmel) and PBEsol+SOC (with spin–orbit coupling), across one flat, ordered boundary that r²SCAN relaxed from potentials' proposals. The resistance leaves out the perfect crystals' ballistic one. We found no usable measurement of the resistance of a boundary or fault in such a compound. On elemental metals' clean boundaries this method missed its lab check, as in earlier studies, since real polycrystals resisted up to several times as much."}], "members": [{"member": "MoSi2 (C11b)", "note": "In r²SCAN, PBEsol and LAK: a crystal has few channels. In the transmission's longer slab r²SCAN leaves a force of 0.15 eV/Å on a relaxed atom.", "r²SCAN": 8.94, "PBEsol": 7.75, "LAK": 10.4}, {"member": "WSi2 (C11b)", "note": "In r²SCAN, PBEsol, LAK and PBEsol+SOC: a crystal has few channels. In the transmission's longer slab r²SCAN leaves a force of 0.17 eV/Å on a relaxed atom.", "r²SCAN": 6.4, "PBEsol": 6.33, "LAK": 6.53, "PBEsol+SOC": 6.8}], "agreement": {"margin": 0.02, "all methods": {"on_each_member's_sign": {"agree": 2, "disagree": 0}, "on_each_pair's_order": {"agree": 1, "disagree": 0}}, "PBEsol against r²SCAN": {"on_each_member's_sign": {"agree": 2, "disagree": 0}, "on_each_pair's_order": {"agree": 1, "disagree": 0}, "mean_difference": -0.63, "mean_absolute_difference_as_percent_of_the_mean_size": 8.2, "mean_absolute_difference_in_changes_between_members_as_percent_of_their_mean_size": 44.1}, "LAK against r²SCAN": {"on_each_member's_sign": {"agree": 2, "disagree": 0}, "on_each_pair's_order": {"agree": 1, "disagree": 0}, "mean_difference": 0.795, "mean_absolute_difference_as_percent_of_the_mean_size": 10.4, "mean_absolute_difference_in_changes_between_members_as_percent_of_their_mean_size": 52.4}}}]}